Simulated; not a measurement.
{"formula": "EuFe4Al8", "space_group": "I4/mmm", "property": "Raman spectrum", "method": {"name": "harmonic modes at Γ, from force constants by displacements in r²SCAN", "program": "The DFT code, with our own scripts for the modes and their symmetries", "known_error": "In our tests on 8 metals, half of 23 measured Raman lines were met within 2.1%, but three were 13 to 15% off."}, "notes": ["The lines' areas aren't calculated.", "Scattering by magnons is left out.", "The k-points can move a metal's low modes far: in our tests a denser mesh raised one by half in one metal, and made a large imaginary one real in another.", "The remaining notes are on the crystal's structure and ground state.", "r²SCAN puts Eu's filled 4f levels too high, which narrows the gap of a compound of divalent Eu or closes it, and its volume can be 5% too small. It also binds trivalent Eu too weakly, by about 0.6 eV for each Eu atom beyond its usual error, in our test against measurement.", "r²SCAN can give a metal moments that are too large, or that the real one lacks, and can choose the wrong order."], "caution": "Some of these results are doubtful; see the notes after them.", "structure": {"cell": {"a": 8.8, "c": 5.015}, "sites": [["Eu", "2a", 0, 0, 0], ["Fe", "8f", 0.25, 0.25, 0.25], ["Al", "8i", 0.3421, 0, 0], ["Al", "8j", 0.2747, 0.5, 0]], "relaxed_in": "r²SCAN", "starting_structure": "a calculated one from the Materials Project"}, "values": {"lines_allowed_by_symmetry": 8, "strongest_line_cm-1": null, "strongest_line_percent_of_area": null, "strongest_line_efficiency_1e-9_per_cm_per_sr": null, "total_efficiency_1e-9_per_cm_per_sr": null, "lines": [{"frequency_cm-1": 173, "symmetry": "Eg", "kinetic_energy_and_motion": "Al 100%"}, {"frequency_cm-1": 206, "symmetry": "B1g", "kinetic_energy_and_motion": "Al 100%"}, {"frequency_cm-1": 238, "symmetry": "B2g", "kinetic_energy_and_motion": "Al 100%"}, {"frequency_cm-1": 259, "symmetry": "A1g", "kinetic_energy_and_motion": "Al 100%"}, {"frequency_cm-1": 305, "symmetry": "B1g", "kinetic_energy_and_motion": "Al 100%"}, {"frequency_cm-1": 307, "symmetry": "A1g", "kinetic_energy_and_motion": "Al 100%"}, {"frequency_cm-1": 327, "symmetry": "B2g", "kinetic_energy_and_motion": "Al 100%"}, {"frequency_cm-1": 338, "symmetry": "Eg", "kinetic_energy_and_motion": "Al 100%"}], "optical_modes_by_where_symmetry_allows_them": {"Raman": "2A1g + 2B1g + 2B2g + 2Eg", "infrared": "4A2u + 7Eu", "neither Raman nor infrared": "A1u + 2A2g + 2B1u + 3B2u"}}, "ground_state": {"method": "r²SCAN", "program": "dft", "energy_above_hull_meV_per_atom": 0, "magnetic_order": "ferrimagnetic"}, "notes_on_the_results": {"notes": ["In r²SCAN the crystal has no gap, so any laser would be in resonance.", "A separate calculation of its harmonic spectrum, by frozen waves, found no imaginary mode at its own wavevectors."]}, "run_times": {"this_property": ["r²SCAN finite-difference Γ-point phonons with their ground state (13 atoms, 500 k-points, spin-polarised): 9.3 min on 16 vCPUs (Intel Xeon)."]}}